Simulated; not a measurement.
{"formula": "NaBaRh4P4", "space_group": "Cmmm", "property": "relaxed structure and formation energy", "method": {"name": "r²SCAN", "program": "dft", "known_error": "On compounds other than oxides and halides in our tests, it missed measured formation enthalpies by 0.06 eV per atom and volumes by 1.6% on average. Its competing phases and elements may have used any of our builds. Put on one zero, their energies agreed within 0.13 meV per atom in nine of ten, but about one magnetic run in fifty ended in another state."}, "notes": ["A learned potential took the relaxation's first steps, and DFT finished it. No distortion of lower symmetry was looked for, except any that an order of spins or orbitals brings, so the crystal may be unstable against one.", "The hull is built from a list of measured and predicted phases of these elements, in the same method. Most of those were relaxed by a learned potential and then loosely by DFT, which in a few left the potential's cell as it was.", "In our tests the cohesive energies of 22 transition metals missed by 0.4 eV per atom on average, and a compound carries its elements' errors in proportion.", "The states at the Fermi level are averaged over about 0.1 eV.", "A label such as P1 counts that element's sites, in the structure's order.", "The formation energy is relative to bcc Na, bcc Ba, fcc Rh and black P (measured enthalpies usually start from red P or else from white P, which lies higher).", "Our list of phases has no other structure of this formula, so none was compared."], "structure": {"cell": {"a": 5.52, "b": 12.57, "c": 5.523}, "sites": [["Na", "2a", 0, 0, 0], ["Ba", "2c", 0.5, 0, 0.5], ["Rh", "8m", 0.25, 0.25, 0.2483], ["P", "4i", 0, 0.354, 0], ["P", "4j", 0, 0.1504, 0.5]], "relaxed_in": "r²SCAN", "before_relaxation": {"source": "a calculated one, made by putting other elements into a structure from the Materials Project or the Crystallography Open Database and relaxing it with the learned potential PET-OMat", "space_group": "Cmmm", "cell": {"a": 5.574, "b": 12.552, "c": 5.575}, "sites": [["Na", "2a", 0, 0, 0], ["Ba", "2c", 0.5, 0, 0.5], ["Rh", "8m", 0.25, 0.25, 0.2489], ["P", "4i", 0, 0.3535, 0], ["P", "4j", 0, 0.1493, 0.5]]}}, "values": {"formation_energy_eV_per_atom": -0.943, "energy_above_hull_meV_per_atom": 0, "cohesive_energy_eV_per_atom": 4.79, "band_gap_eV": 0.0, "states_at_fermi_level_per_eV_per_atom": 0.34, "unenhanced_sommerfeld_coefficient_mJ_per_K2_per_mol_of_atoms": 0.81, "density_g_per_cm3": 6.03, "volume_Å3_per_atom": 19.16, "magnetic_order": "none", "dimensions_of_bonding": 3, "is_polar": false, "nearest_neighbours_Å": {"Rh–P": 2.32, "Na–P": 3.31, "Ba–P": 3.32}, "neighbours": {"Na": "8 P (4 at 3.31 and 4 at 3.35 Å) [NaP₈ cube]", "Ba": "8 P (4 at 3.32 and 4 at 3.35 Å) [BaP₈ cube]", "Rh": "4 P (2 at 2.32 and 2 at 2.34 Å) and 4 Rh (1 at 2.74, 2 at 2.76 and 1 at 2.78 Å) [RhP₄ tetrahedron, angles 107 to 114°]", "P1": "4 Rh at 2.34 Å, 2 Na at 3.31 Å and 2 Ba at 3.32 Å", "P2": "4 Rh at 2.32 Å, 2 Ba at 3.35 Å and 2 Na at 3.35 Å"}, "shortest_distances_of_other_pairs_Å": {"Na–Rh": 3.7, "Ba–Rh": 3.7, "Na–Ba": 3.9}, "lowest_mixture_of_other_formulas": [{"formula": "BaRh2P2", "space_group": "I4/mmm", "share_of_atoms": 0.5, "formation_energy_eV_per_atom": -1.1, "structure_is_from": "the Materials Project"}, {"formula": "NaRh4P3", "space_group": "P4/mmm", "share_of_atoms": 0.32, "formation_energy_eV_per_atom": -0.825, "structure_is_from": "Alexandria"}, {"formula": "Na2RhP2", "space_group": "P4/mbm", "share_of_atoms": 0.15, "formation_energy_eV_per_atom": -0.693, "structure_is_from": "OQMD"}, {"formula": "RhP2", "space_group": "P2_1/c", "share_of_atoms": 0.03, "formation_energy_eV_per_atom": -0.741, "structure_is_from": "the Materials Project"}], "energy_above_that_mixture_meV_per_atom": -3}, "notes_on_the_results": {"notes": ["Through its 8 P, Na shares faces with 4 Ba, edges with 4 Na and 8 Rh, and corners with 16 Rh. Through its 8 P, Ba shares faces with 4 Na, edges with 4 Ba and 8 Rh, and corners with 16 Rh. Through its 4 P, Rh shares edges with 2 Na, 2 Ba and 4 Rh, and corners with 4 Na, 4 Ba and 4 Rh (Rh–P–Rh 112 to 115°).", "No lower state came from starting with parallel spins."]}, "run_times": {"relaxation_and_ground_state": ["The learned potential PET-MAD, first guess at the structure, which DFT may not use (10 atoms): 13 s on 4 vCPUs (AMD EPYC).", "r²SCAN single point, 5 runs (10 atoms): from 10 s (200 k-points, light settings) to 25 s (480 k-points) on 4 vCPUs (Intel Xeon), summing to 1.7 min.", "r²SCAN relaxation (10 atoms, 200 k-points, 5 steps): 11 s on 16 vCPUs (Intel Xeon).", "r²SCAN single point with band energies (10 atoms, 300 k-points, bands at 207 k-points): 17 s on 16 vCPUs (Intel Xeon).", "Together these used 15 vCPU-minutes."]}}